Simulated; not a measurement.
{"formula": "TiAl3", "space_group": "P6_3/mmc", "property": "electric field gradients and quadrupole couplings", "method": {"name": "r²SCAN", "program": "dft", "known_error": "In our tests on 74 crystals, 83 quadrupole couplings of various elements lay typically 10% from the measured ones, and within 25% four times in five, though small ones can be far off."}, "notes": ["The gradients are for atoms at rest. Vzz is the tensor's principal value of largest size. A coupling is the size of eQVzz/h, for the isotope's tabulated quadrupole moment Q (Stone, IAEA, INDC(NDS)-0833, 2021)."], "caution": "Some of these results are doubtful; see the notes after them.", "structure": {"cell": {"a": 5.545, "c": 4.681}, "sites": [["Ti", "2c", "1/3", "2/3", 0.25], ["Al", "6h", 0.8345, 0.669, 0.25]], "relaxed_in": "r²SCAN", "starting_structure": "a calculated one from the Open Quantum Materials Database"}, "values": {"sites": {"Ti": {"Vzz_1e21_V_per_m2": -0.07, "asymmetry": 0.0, "isotope": "49Ti", "quadrupole_coupling_size_MHz": 0.421, "highest_NQR_line_MHz": 0.09}, "Al": {"Vzz_1e21_V_per_m2": -1.07, "asymmetry": 0.31, "Vzz_axis": "at right angles to c (towards a neighbouring Ti)", "isotope": "27Al", "quadrupole_coupling_size_MHz": 3.78, "highest_NQR_line_MHz": 1.11}}}, "measured": ["Measured on TiAl3 (I4/mmm): quadrupole coupling 14.39 MHz (for Ti, for ⁴⁹Ti, at room temperature, by nuclear magnetic resonance)."], "ground_state": {"method": "r²SCAN", "program": "dft", "energy_above_hull_meV_per_atom": 90, "magnetic_order": "none"}, "notes_on_the_results": {"notes": ["By Löwdin's projections, Al's p orbital along the axis of Vzz holds 0.80 electrons, and the two across it 0.73 each on average. These counts move charge from anions to cations, so they compare only between sites with like neighbours, and to about 0.03 electron. In our tests an imbalance of under 0.2 electron followed the gradient poorly.", "At Ti, a coarser mesh of k-points may change the gradient by up to a quarter, or by 0.04 × 10²¹ V/m² where it is small.", "The remaining notes are on the crystal's structure and ground state.", "The crystal lies 90 meV per atom above another structure of this formula, in space group I4/mmm."]}, "run_times": {"this_property": ["r²SCAN single point with electric field gradients (8 atoms, 4,050 k-points): 7 s on 16 vCPUs (AMD EPYC).", "r²SCAN single point with electric field gradients (8 atoms, 2,016 k-points): 10 s on 4 vCPUs (AMD EPYC).", "r²SCAN single point (8 atoms, 891 k-points): 7 s on 4 vCPUs (AMD EPYC).", "Together these used 3.0 vCPU-minutes."]}}